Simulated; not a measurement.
{"formula": "Bi4MgO8", "space_group": "P-1", "property": "refractive index and optical absorption", "method": {"name": "r²SCAN by independent particles, moved to HSE06's gap, without excitons, local fields, phonons or spin–orbit coupling", "program": "dft", "known_error": "In our tests on 54 crystals with direct gaps over 1.2 eV, it missed the refractive index measured below the gap by 3% on average, while Abbe numbers were about a quarter too high, and absorption near the edge was often only half the measured."}, "notes": ["If p, d or f levels of Bi form a band edge, spin–orbit coupling mixes them, which can brighten a weak or forbidden transition, though not one that parity forbids, and can shrink the spread between polarisations.", "The onsets share the error of HSE06's gap. In our tests on 150 semiconductors to which it gave 1 to 4 eV, HSE06 missed the measured gap by 0.3 eV on average, and was up to about 1 eV too narrow in ionic ones.", "Coordinates of k are in the reciprocal axes of the conventional cell."], "caution": "The crystal's structure or ground state is in some doubt; see the notes after the results.", "values": {"refractive_index_at_long_wavelengths": 2.45, "electronic_permittivity": 6.02, "refractive_index_at_589_nm": 2.95, "refractive_index_at_589_nm_by_polarisation": {"at 45° from b": 2.71, "at 34° from c": 2.93, "at 12° from a": 3.21}, "birefringence_at_long_wavelengths": 0.162, "birefringence_at_589_nm": 0.501, "abbe_number": null, "onset_of_direct_absorption_at_1_per_μm_eV": 1.89, "onset_above_band_gap_eV": 0.18, "onset_of_direct_absorption_at_10_per_μm_eV": 2.26, "direct_absorption_at_589_nm_per_μm": 4.4, "efficiency_of_an_ideal_solar_cell_0.5_μm_thick_by_direct_absorption_percent": 22.1}, "structure": {"cell": {"a": 6.262, "b": 6.27, "c": 6.454, "alpha": 110.5, "beta": 111.82, "gamma": 104.56}, "sites": [["Bi", "1a", 0, 0, 0], ["Bi", "1f", 0.5, 0, 0.5], ["Bi", "2i", 0.2978, 0.4944, 0.7212], ["Mg", "1c", 0, 0.5, 0], ["O", "2i", 0.0048, 0.6644, 0.7684], ["O", "2i", 0.0466, 0.8475, 0.2528], ["O", "2i", 0.3984, 0.6381, 0.1327], ["O", "2i", 0.4153, 0.1889, 0.2351]], "relaxed_in": "r²SCAN", "starting_structure": "a calculated one from the Materials Project"}, "ground_state": {"method": "r²SCAN", "program": "dft", "energy_above_hull_meV_per_atom": 89, "magnetic_order": "none"}, "notes_on_the_results": {"notes": ["Every transition is moved up by 0.64 eV, which makes the least direct gap 1.86 eV, as in HSE06. The band gap in HSE06 is 1.71 eV, and without phonons nothing is absorbed between the two.", "The transition across r²SCAN's least direct gap, at a point near k = (−0.54, 0.05, 0.2), is weak: its Kane energy 2|p|²/m is 0.36 eV, as a mean over polarisations. No transition at that point up to 3.0 eV higher has a mean Kane energy of 1 eV.", "Some polarisation reaches 1 per μm at 1.86 eV, and at 2.11 eV all of them do, a spread of 0.25 eV. The first polarisation lies at 31° from c and the last at 13° from b, 90° apart.", "Up to 9 eV, the mean ε₂, smoothed, has peaks of 4.4 at 2.5 eV, 5.0 at 4.6 eV and 7.2 at 6.5 eV.", "Light of 589 nm lies above the direct gap, so the index there is the real part of a complex one, which we haven't tested and which can change fast with the wavelength. The mean index doesn't rise from 656 nm to 486, where it is 2.83 and 2.62, so it has no Abbe number.", "Sunlight (AM1.5G) offers 22.2 mA/cm² above the band gap of 1.71 eV, of which a film 500 nm thick on a mirror, with no reflection at its front, absorbs 17.1 by direct transitions. With only the radiative loss of a perfect absorber with that gap, a film's efficiency would be 22.1%.", "The remaining notes are on the crystal's structure and ground state.", "Learned potentials relaxed some other structures of this formula and put them higher, and DFT didn't calculate them, so one may still be lower.", "At its size, the gap in r²SCAN is typically 20 to 40% too narrow, by our tests, and can be under half the real one."]}, "run_times": {"this_property": ["HSE06 single point with band energies (13 atoms, 100 k-points, bands at 9 k-points): 29 s on 16 vCPUs (AMD EPYC).", "r²SCAN single point with independent-particle optics, 2 runs (13 atoms, 96 k-points): 24 s (1 k-point for the optics, 18 empty bands) and 13 min (42 empty bands) on 4 vCPUs (AMD EPYC).", "Together these used 61 vCPU-minutes."]}}